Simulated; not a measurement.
{"formula": "SrScPt2", "space_group": "R-3m", "property": "Bader charges", "method": {"name": "r²SCAN, with Bader's analysis of the density", "program": "our DFT code", "known_error": "In our tests on over 100 crystals, our DFT code's and VASP's mean charges of an element differed by 0.01 e in the median, and by about 0.3 e at most, in perchlorates, where our DFT code's match a calculation with all the electrons."}, "notes": ["A Bader charge is not an oxidation state: in a salt it's usually smaller, and in an alloy it also counts how the atoms share the space.", "Our own script averages the atoms' charges, and gives any maximum of the density on a bond between two like atoms of a non-metal or metalloid to those atoms.", "Electrons between the atoms, as in an electride, count as an atom's unless the density has a maximum there.", "The values leave out spin–orbit coupling."], "structure": {"cell": {"a": 4.505, "c": 16.195}, "sites": [["Sr", "3a", 0, 0, 0], ["Sc", "3b", 0, 0, 0.5], ["Pt", "6c", 0, 0, 0.2093]], "relaxed_in": "r²SCAN", "starting_structure": "a calculated one from the Alexandria database"}, "values": {"mean_charges_e": {"Sr": 1.4, "Sc": 1.61, "Pt": -1.51}, "mean_basin_volumes_Å3": {"Sr": 19.4, "Sc": 11.6, "Pt": 31.9}}, "ground_state": {"method": "r²SCAN", "program": "our DFT code", "energy_above_hull_meV_per_atom": 106, "magnetic_order": "none"}, "run_times": {"this_property": ["Our DFT code, r²SCAN single point with Bader charges (4 atoms, 2,560 k-points): 37 s on 4 vCPUs (Intel Xeon)."]}}